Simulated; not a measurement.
{"step": "Pt(CH3)3(Cp)* → Pt(CH3)3* + (Cp)*", "abbreviations": {"Cp": "cyclopentadienyl, C5H5"}, "face": "PtSi(011)", "about": "Part of a network of reactions for the thermal atomic layer deposition of PtSi on itself. The slab was cut from the crystal at rev-vdW-DF2's lattice (a = 5.657, b = 3.626, c = 5.967 Å), and is 8.2 Å thick, with its lowest 50% of atoms held and Si outermost. In rev-vdW-DF2 it had the lowest surface energy of 37 endings of 9 low-index faces that aren't polar, each in its smallest cell, at chemical potentials midway between those of the film's equilibria with its two neighbouring solids. In rev-vdW-DF2's tests of this slab with Cl, CO and an adatom, a finer k-mesh than the energies' moved an energy of adsorption by up to 0.02 eV (1.4%), and more held layers by 0.11 eV (9.7%), where the percentages are of those energies' mean size.", "method": "Plane-wave PAW DFT in our DFT code. rev-vdW-DF2 made the structures and vibrations, from starts that learned potentials proposed, and r²SCAN+rVV10, optB88-vdW and RPBE are single points on those structures. optB88-vdW is close kin to rev-vdW-DF2, so their agreement shows little, and RPBE has no dispersion, so it binds large fragments too weakly. A star marks what is adsorbed. Each fragment is alone in its cell on a clean face, where a film that grows is crowded and rough. Energies are electronic, with no zero-point energy unless they say so. The slab is Pt48Si48, with its lowest 48 atoms held, in a cell of 1.58 nm² by 27.5 Å, with a dipole correction. Its k-mesh is 2×2 shifted for structures and 2×2 shifted for energies, which are extrapolated from a Gaussian smearing of 0.2 eV. Each energy had a search for lower electronic states. rev-vdW-DF2's also tested for a magnet, and the other methods have spin only where it found one. Wavenumbers are with the slab held still, so by the reduced mass the stretch of a bond to one of its atoms is too low, by up to about half where that atom is much the lighter. Reactants and products are each at their lowest found, and apart, from runs that aren't among those timed here. For a metal complex that any cycle doses, a whole silane, H2, O2, O3 and N2O, that is only among the forms in which it lands from the gas. Free molecules and solids were relaxed in rev-vdW-DF2 too, in cells and meshes of their own, and each method has one cutoff for them and the slab. Atoms count as bonded within 1.22 times the sum of their covalent radii plus 0.1 Å, and hollows of different stacking aren't told apart.", "search": "The learned potential PET-MAD began 32 scans, and refined the lowest, which it also tried at 24 other places. Another learned potential climbed from 32 copies of the lowest tops. DFT tried 4 of the lowest paths, and a lower one may exist. Moves between sites and conformers are taken to be faster than the step. One calculator jumped between all these structures, which is the likely cause of any warning on its trajectory's energy.", "known_errors": ["Against 15 barriers of small molecules on Ru, Rh, Ir and NiAl, derived from measurements (three are those of functionals that match molecular beams, one of them RPBE), the mean absolute error was 0.41 eV (46% of the mean size) in rev-vdW-DF2, 0.50 (55%) in r²SCAN+rVV10, 0.35 (39%) in optB88-vdW and 0.16 (18%) in RPBE. On average rev-vdW-DF2 put the 7 from the gas 0.56 eV (77%) too low, the 5 splittings on the surface 0.29 eV (31%) too low and the 3 recombinations 0.28 eV (22%) too high. In rev-vdW-DF2, 29 differences between them of over 0.2 eV (0.87 on average) were 58% off, and 86% had the right sign. So rev-vdW-DF2 missed our pass mark (0.2 eV and 25%, with differences under 50% off and 85% right in sign). RPBE met it. Trends between faces are barely tested. No measured case had a halogen, a precursor or a large ligand, or was on Mo or a silicide.", "In all 26 whole reactions that were checked against tabulated enthalpies (of metal halides, carbonyls and RuO₄), all four methods put the way from the gaseous precursor to the film too far uphill, by a mean 1.6 to 1.9 eV a molecule (47% to 57% of the mean size). Their spread doesn't show this error, and how it's shared among the steps is unknown.", "A random 162 steps were searched again on PET-MAD alone, about three times as hard and from another seed. In rev-vdW-DF2 its top was over 0.1 eV lower (about 14% of a typical barrier) in 24, and that much higher in 11. Only 10 of the lower ones were converged saddles that lead to the products, and those were at most 0.5 eV lower.", "As a test of the program alone, VASP made r²SCAN+rVV10 single points on the same structures for 1099 steps of smaller fragments without spin. Its barriers differed from our DFT code's by a mean 0.004 eV (0.6% of their mean size), and by at most 0.03."], "outcome": "On the lowest proposed path DFT couldn't converge this step's saddle, so the barrier is only an estimate, which may be too high or too low. The top is no stationary point: DFT relaxed it with its reacting coordinates held where PET-MAD's path was highest, and with springs on any other bond within the adsorbate that was about to part. Its distances from the slab were held too, as a first relaxation slid away from that point or was otherwise unsound. ", "reaction_energy_eV": {"rev-vdW-DF2": -1.96, "r²SCAN+rVV10": -2.26, "optB88-vdW": -1.86, "RPBE": -1.53, "range": "0.73 eV, 38% of their mean size (0.40 eV without RPBE)", "signs": "agree"}, "in_rev-vdW-DF2": {"apart": {"Pt(CH3)3(Cp)*": "C to 1 Si", "Pt(CH3)3*": "Pt to 2 Pt and 2 Si", "(Cp)*": "C to 1 Si (×2); C to 1 Pt"}, "at_the_top": {"bonds_to_the_slab_Å": {"C18–Si(s)": [1.95]}, "own_bonds_Å": {"Pt1–C2": 2.06, "Pt1–C6": 2.02, "Pt1–C10": 2.05, "Pt1–C16": 2.29, "C14–C16": 1.39, "C16–C18": 1.51, "C18–C20": 1.48, "C14–C22": 1.44, "C20–C22": 1.37}, "bader_charge_e": -0.05, "bader_charges_e": {"Pt1": 0.43, "C2": -0.05, "C6": -0.05, "C10": -0.09, "C14": -0.04, "C16": -0.15, "C18": -0.59, "C20": -0.04, "C22": -0.02}, "work_function_eV": {"clean": 5.07, "with_it": 3.58}, "largest_move_of_a_slab_atom_Å": 0.09, "wavenumbers_cm-1": "50i 38i 8 20 33 42 58 68 87 111 122 147 159 168 210 216 235 323 487 527 546 566 636 731 758 786 801 808 810 813 828 836 857 881 889 911 955 976 1028 1070 1097 1176 1189 1209 1247 1265 1368 1383 1388 1393 1396 1399 1411 1413 1509 2723 2924 2927 2951 3019 3023 3034 3035 3045 3054 3070 3111 3121 3136", "structure_Å": "Pt1 0.00 0.00 3.51; C2 -0.51 0.80 5.34; H3 0.42 1.15 5.78; H4 -1.00 0.04 5.97; H5 -1.20 1.63 5.13; C6 0.84 -1.57 4.45; H7 1.79 -1.21 4.88; H8 0.19 -1.99 5.23; H9 1.03 -2.32 3.66; C10 -1.76 -1.04 3.59; H11 -1.92 -1.54 4.56; H12 -2.58 -0.33 3.40; H13 -1.70 -1.78 2.78; C14 2.17 1.90 3.08; H15 3.16 1.59 3.42; C16 1.40 1.20 2.15; H17 1.78 0.40 1.50; C18 0.20 2.05 1.84; H19 -0.81 1.56 1.93; C20 0.36 3.24 2.69; H21 -0.37 4.05 2.73; C22 1.52 3.14 3.41; H23 1.91 3.88 4.10; Si(s) 0.01 2.34 -0.08"}}, "notes": ["Pt(CH3)3(Cp)* is taken as it lands from the gas, with no full bond from its Pt to the slab. A form with one may be much lower, and may be the one in which it lands on another face.", "In RPBE the reactant lies above the free molecule at this structure, so that method's rates here mean little."], "run_times": ["a search for a fragment's poses with the learned potential PET-MAD (119 atoms): 1,479 s on 16 vCPUs (Intel Xeon).", "a search for a step's saddles with the learned potential PET-MAD (119 atoms): 2,357 s on 16 vCPUs (AMD EPYC).", "rev-vdW-DF2 search for a saddle and its ends in our DFT code, with the learned potential PET-MAD choosing the steps, 3 runs (119 atoms): 588 to 13,646 s each on 16 vCPUs (AMD EPYC, Intel Xeon).", "rev-vdW-DF2 relaxation of a slab in our DFT code (96 atoms): 43 s on 16 vCPUs (AMD EPYC).", "rev-vdW-DF2 single point on a slab in our DFT code, with a search for lower electronic states, 3 runs (96 to 119 atoms): 36 to 972 s each on 16 vCPUs (AMD EPYC, Intel Xeon).", "r²SCAN+rVV10 single point on a slab in our DFT code, with a search for lower electronic states, 2 runs (96 to 119 atoms): 139 to 185 s each on 16 vCPUs (AMD EPYC).", "optB88-vdW single point on a slab in our DFT code, with a search for lower electronic states, 2 runs (96 to 119 atoms): 39 to 98 s each on 16 vCPUs (AMD EPYC).", "RPBE single point on a slab in our DFT code, with a search for lower electronic states, 2 runs (96 to 119 atoms): 25 to 52 s each on 16 vCPUs (AMD EPYC).", "searches for saddles and their ends with a learned potential, and not DFT (119 atoms): 39 s on one shared H100.", "rev-vdW-DF2 relaxation of a held top in our DFT code, with the learned potential PET-MAD choosing the steps, 2 runs (119 atoms): 165 to 214 s each on 16 vCPUs (AMD EPYC, Intel Xeon).", "rev-vdW-DF2 force constants of an adsorbate by finite differences in our DFT code, 4 runs (119 atoms): 827 to 1,625 s each on 16 vCPUs (AMD EPYC, Intel Xeon)."]}